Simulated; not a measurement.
{"film": "amorphous Sc₂O₃", "guest": "Y", "charge": "+3", "method": "Plane-wave PAW DFT in our DFT code, at Γ, in fixed periodic cells with one added atom of the guest. Many starts were proposed by a learned potential, and r²SCAN found every structure here, with a cutoff of 330 eV, coarse grids and a held total spin. Energies are single points at those structures, with a free spin and the program's search for lower electronic states, in r²SCAN, r²SCAN+rVV10 and PBEsol at 570 eV, and in HSE06 and DD-PBE0 at 510 eV. (The cutoffs are smooth, and the program's warnings quote their upper ends, 10% higher.) Another method may prefer another site, spin or path than r²SCAN's. DD-PBE0 is PBE0 with 1/ε∞ of exact exchange, here 0.23. A full shell with a wide gap was tested for a magnetic state only in r²SCAN. There is no spin–orbit coupling, and no thermal or zero-point term. A cell's highest filled and lowest empty Kohn–Sham levels are given where they lie at the guest, shifted for its images, which can put them outside the gap.", "cells": "The film is modelled by 6 periodic cells, with no surface, which were chosen from 11 for a low energy and a wide gap. First the learned potential PET-MAD-S 1.6 quenched them from the melt at a median rate of about 300 K/ps, with springs to keep hot anions from pairing. r²SCAN, in an earlier build of our DFT code, then aged each by keeping whichever of over 100 local disturbances lowered it, and r²SCAN+rVV10 relaxed it to zero stress. This record uses 2 of them.", "check_against_measurements": "This film and charge haven't been checked. In the method's main check, which it missed, singly charged ions' barriers in SiO₂ and As₂Se₃ were about a quarter too low. Six looser comparisons were from 56% too low to 31% too high, and four disputed or doubtful measurements were missed by factors of 2 to 9.", "known_errors": "Cells' barriers scatter by a median 21% of their mean. A missed chain leaves a barrier too high, and a missed site too low. Searched twice as hard from another seed, 11 barriers under 2.8 eV moved by a mean of 7% (37% at worst). Higher ones are usually too high: 11 moved by a mean of 12% (39% at worst), mostly downwards. The RPA, at r²SCAN's structures, differed from 113 full shells' barriers by a mean of 4%, and VASP's r²SCAN from 14 barriers by 1%. In cells four times as large, 9 barriers at charge +1 moved by a mean of 1.4%, and 3 other saddles weren't found again. Real films have rarer and deeper traps, and other defects, than a few small cells do.", "film_alone": {"atoms_in_a_cell": {"O": 63, "Sc": 42}, "density_g_per_cm3": 3.88, "r²SCAN_permittivity_at_Γ_as_a_median_of_three_cells": {"static": 20.17, "optical": 4.29}, "gap_at_Γ_eV": {"r²SCAN": 4.35, "r²SCAN+rVV10": 4.34, "PBEsol": 3.83, "HSE06": 5.58, "DD-PBE0": 6.14}}, "definitions": "A cell's barrier is the highest top on the lowest chain of hops found that takes the guest from its lowest site to a site at least 10 Å away, and counts from the lowest site. The search, in r²SCAN, pulled the guest from the low sites in many directions, ran elastic bands between some of them, converged the saddles that mattered, and relaxed to both sides of each. The other methods were run only at the first site and r²SCAN's one or two highest tops, so they can miss their own highest. It's that atom's own barrier, with no field and no other defect. The charge is the whole cell's, and the barrier has no correction for its images. The film's strain energy is that of its atoms as they stand, with the guest taken away, over the untouched film. Its lasting change compares the last site with the first, each emptied and relaxed. Two of the film's atoms count as bonded up to 0.33 Å over their covalent radii's sum, unless both are Si, Ge, B or P and they share two or more N, O or C neighbours. A bond is listed as broken or made only if their distance also changes by over 0.5 Å, and a metal's contacts with metals, Si or Ge aren't listed.", "this_charge's_mean_energy_over_the_stablest_at_mid-gap_eV": {"r²SCAN": 0.0, "HSE06": 0.0}, "mean_barrier_eV": {"r²SCAN": 4.36, "r²SCAN+rVV10": 4.37, "PBEsol": 3.95, "HSE06": 4.39, "DD-PBE0": 4.39}, "methods_spread_percent_of_r²SCAN's": 10, "methods_agree_on_the_cells'_order": true, "rates": {"about": "log₁₀ of the rate a second of such a move, from each method's mean barrier, with an assumed prefactor of 10¹³ a second, no field, and the film and the charge unchanged. An error of 0.2 eV is 1.5 powers of ten at 400 °C.", "100 °C": {"r²SCAN": -45.9, "r²SCAN+rVV10": -46.0, "PBEsol": -40.3, "HSE06": -46.3, "DD-PBE0": -46.3, "r²SCAN's_slowest_and_fastest_cells": [-45.9, -45.8]}, "400 °C": {"r²SCAN": -19.6, "r²SCAN+rVV10": -19.7, "PBEsol": -16.6, "HSE06": -19.9, "DD-PBE0": -19.9, "r²SCAN's_slowest_and_fastest_cells": [-19.7, -19.6]}}, "by_cell": {"cell 1": {"search": "5 paths that a learned potential proposed, 178 pulls and 6 bands met 127 sites and 30 converged saddles, in 9,282 force calls, of which the last 4,927 gained little or nothing.", "barrier_eV": {"r²SCAN": 4.36, "r²SCAN+rVV10": 4.37, "PBEsol": 3.99, "HSE06": 4.43, "DD-PBE0": 4.42}, "r²SCAN": {"lowest_site": {"film's_bonds_changed": {"broken": {"Sc–O": 11}, "made": {"Sc–O": 8}}, "neighbours_Å": "O 2.22, O 2.23, O 2.30, O 2.32, O 2.36, O 2.47, O 2.63", "guest's_Bader_charge_e": 2.21, "cell's_moment_μB": 0, "film's_strain_energy_eV": 4.9, "atoms_within_3.6_Å_of_the_guest_xyz": "O 0.23 -1.06 -1.94; O -0.27 -1.10 1.92; O 1.19 1.60 1.13; O 1.79 0.95 -1.13; O -2.30 -0.44 -0.30; O 2.08 -1.29 0.34; O -0.87 2.23 -1.10; Sc 1.12 2.76 -0.65; Sc 1.45 -2.57 -1.25; Sc 3.10 0.51 0.67; O 0.00 -3.22 0.08; Sc -2.47 1.03 -1.81; Sc -1.88 -2.36 1.39; Sc 1.82 -0.04 -2.84; Sc -1.10 0.38 3.18; O -1.99 1.88 2.00; Sc 1.54 -2.39 1.96"}, "highest_top": {"distance_from_the_lowest_site_Å": 7.5, "film's_bonds_changed_since_then": {"broken": {"Sc–O": 16}, "made": {"Sc–O": 15}}, "neighbours_Å": "O 2.06, O 2.07, O 2.15, O 2.40, O 3.03, Sc 3.04, O 3.06", "guest's_Bader_charge_e": 2.11, "cell's_moment_μB": 0, "film's_strain_energy_eV": 6.06, "atoms_within_3.6_Å_of_the_guest_xyz": "O 1.19 1.04 1.32; O 1.02 -1.80 -0.13; O -0.95 1.88 -0.39; O 1.76 0.64 -1.50; Sc 2.95 -0.58 -0.11; O -1.72 -0.15 2.49; Sc -1.61 -2.05 -1.58; O -0.06 -1.39 -2.72; Sc 0.27 2.87 1.07; Sc -2.54 1.36 1.11; O -2.42 -2.18 0.24; Sc 1.25 -2.60 1.69; Sc 1.05 2.56 -1.97; O -2.89 -0.45 -1.74; O 1.16 -1.15 3.07"}, "hops": [{"top_eV": 3.9, "neighbours_at_the_top_Å": "O 2.09, O 2.11, O 2.15, O 2.16, O 2.47, O 2.98", "next_site_eV": 2.47, "neighbours_there_Å": "O 2.17, O 2.18, O 2.22, O 2.23, O 2.24, O 2.25", "guest_moves_Å": 5.4, "film's_largest_move_Å": 2.1, "lesser_sites_passed": 6}, {"top_eV": 4.36, "neighbours_at_the_top_Å": "O 2.06, O 2.07, O 2.15, O 2.40, O 3.03, Sc 3.04, O 3.06", "next_site_eV": 3.35, "neighbours_there_Å": "O 2.10, O 2.11, O 2.23, O 2.23, O 2.62, O 2.83, Sc 2.94, O 3.06", "guest_moves_Å": 3.9, "film's_largest_move_Å": 1.1, "lesser_sites_passed": 1}, {"top_eV": 4.15, "top_is": "the highest point of a pull or a band, as no saddle converged", "neighbours_at_the_top_Å": "O 2.01, O 2.15, O 2.23, O 2.30, O 2.46, O 2.56, Sc 2.87", "next_site_eV": 1.56, "neighbours_there_Å": "O 2.11, O 2.19, O 2.20, O 2.28, O 2.31, O 2.54", "guest_moves_Å": 1.0, "film's_largest_move_Å": 1.0}, {"top_eV": 2.92, "top_is": "the highest point of a pull or a band, as no saddle converged", "neighbours_at_the_top_Å": "O 2.11, O 2.12, O 2.12, O 2.25, O 2.43, O 3.01", "next_site_eV": 1.32, "neighbours_there_Å": "O 2.11, O 2.19, O 2.20, O 2.27, O 2.29, O 2.53", "guest_moves_Å": 0.2, "film's_largest_move_Å": 0.9}, {"top_eV": 3.16, "neighbours_at_the_top_Å": "O 2.09, O 2.12, O 2.16, O 2.25, O 3.05", "next_site_eV": 0.5, "neighbours_there_Å": "O 2.16, O 2.22, O 2.33, O 2.36, O 2.37, O 2.38, O 2.47, O 3.14", "guest_moves_Å": 3.2, "film's_largest_move_Å": 1.4}], "film's_bonds_changed_at_the_end": {"broken": {"Sc–O": 11}, "made": {"Sc–O": 11}}, "lasting_change_in_the_film_eV": -0.67}}, "cell 2": {"search": "10 paths that a learned potential proposed, 529 pulls and 29 bands met 210 sites and 55 converged saddles, in 23,619 force calls, of which the last 4,956 gained little or nothing.", "barrier_eV": {"r²SCAN": 4.35, "r²SCAN+rVV10": 4.37, "PBEsol": 3.91, "HSE06": 4.35, "DD-PBE0": 4.35}, "r²SCAN": {"lowest_site": {"film's_bonds_changed": {"broken": {"Sc–O": 32}, "made": {"Sc–O": 31}}, "neighbours_Å": "O 2.20, O 2.21, O 2.28, O 2.29, O 2.35, O 2.81, O 2.81", "guest's_Bader_charge_e": 2.25, "cell's_moment_μB": 0, "film's_strain_energy_eV": 4.44, "atoms_within_3.6_Å_of_the_guest_xyz": "O 1.08 1.57 1.10; O -1.53 1.28 -0.96; O 0.67 -1.48 -1.61; O 0.08 -2.03 1.06; O -0.87 0.20 2.17; O -2.11 -1.65 -0.85; O 1.23 1.34 -2.14; Sc 0.42 -1.33 2.85; Sc 1.86 -0.46 -2.73; Sc -2.45 -0.06 -2.42; Sc -2.64 2.24 0.66; Sc -0.82 -2.67 -2.15; Sc -0.46 2.53 -2.46; Sc -1.72 -3.01 0.89"}, "highest_top": {"distance_from_the_lowest_site_Å": 4.7, "film's_bonds_changed_since_then": {"broken": {"Sc–O": 34}, "made": {"Sc–O": 33}}, "neighbours_Å": "O 2.04, O 2.15, O 2.17, O 2.21, O 2.54, O 2.76", "guest's_Bader_charge_e": 2.13, "cell's_moment_μB": 0, "film's_strain_energy_eV": 5.57, "atoms_within_3.6_Å_of_the_guest_xyz": "O -1.19 0.44 -1.60; O -0.88 -1.91 0.46; O 1.29 0.14 1.74; O 1.62 1.07 -1.06; O 1.87 -1.68 -0.38; Sc 1.16 -1.89 1.60; O -1.50 0.26 2.30; Sc 0.03 2.05 -2.21; Sc 2.72 1.31 0.70; Sc -0.07 1.64 2.63; Sc -2.35 -1.66 -1.21; O -1.10 2.77 1.25; O -0.80 -2.04 -2.50; Sc -2.75 -1.16 1.69; O -3.46 -0.18 0.02; O 1.60 2.77 1.58; Sc -3.00 1.34 -1.46"}, "hops": [{"top_eV": 1.33, "neighbours_at_the_top_Å": "O 2.24, O 2.34, O 2.35, O 2.35, O 2.46, O 2.52, O 2.66", "next_site_eV": 0.64, "neighbours_there_Å": "O 2.22, O 2.27, O 2.31, O 2.41, O 2.44, O 2.52, O 2.60", "guest_moves_Å": 1.8, "film's_largest_move_Å": 1.6, "lesser_sites_passed": 1}, {"top_eV": 2.43, "neighbours_at_the_top_Å": "O 2.04, O 2.10, O 2.22, O 2.43, O 2.44, O 3.15", "next_site_eV": 1.88, "neighbours_there_Å": "O 2.10, O 2.10, O 2.19, O 2.23, O 2.59, O 3.01, O 3.02", "guest_moves_Å": 2.1, "film's_largest_move_Å": 2.0, "lesser_sites_passed": 3}, {"top_eV": 2.33, "neighbours_at_the_top_Å": "O 2.07, O 2.09, O 2.22, O 2.25, O 2.45, O 3.10", "next_site_eV": 1.27, "neighbours_there_Å": "O 2.12, O 2.15, O 2.26, O 2.31, O 2.31, O 2.43, O 3.09", "guest_moves_Å": 1.6, "film's_largest_move_Å": 1.3, "lesser_sites_passed": 2}, {"top_eV": 3.17, "neighbours_at_the_top_Å": "O 2.09, O 2.13, O 2.26, O 2.27, O 2.32, O 2.40", "next_site_eV": 2.15, "neighbours_there_Å": "O 2.12, O 2.17, O 2.19, O 2.23, O 2.39, O 2.66, O 2.93", "guest_moves_Å": 1.9, "film's_largest_move_Å": 2.6, "lesser_sites_passed": 4}, {"top_eV": 4.35, "neighbours_at_the_top_Å": "O 2.04, O 2.15, O 2.17, O 2.21, O 2.54, O 2.76", "next_site_eV": 3.25, "neighbours_there_Å": "O 2.19, O 2.24, O 2.25, O 2.29, O 2.35, O 2.41, O 2.52, Sc 2.83", "guest_moves_Å": 3.9, "film's_largest_move_Å": 2.0, "lesser_sites_passed": 3}, {"top_eV": 3.92, "neighbours_at_the_top_Å": "O 2.21, O 2.22, O 2.23, O 2.34, O 2.52, O 2.54, O 2.59", "next_site_eV": 2.67, "neighbours_there_Å": "O 2.13, O 2.24, O 2.29, O 2.31, O 2.33, O 2.40", "guest_moves_Å": 3.7, "film's_largest_move_Å": 2.4, "lesser_sites_passed": 2}], "film's_bonds_changed_at_the_end": {"broken": {"Sc–O": 30}, "made": {"Sc–O": 30}}, "lasting_change_in_the_film_eV": 0.95}}}, "doubts": ["Some of these results are doubtful; see the notes after them."], "notes_on_the_results": {"doubts": ["In cell 2 the guest leaves the film damaged, so a lower way probably exists, which may be a collective one."]}, "run_times": ["further relaxations at one charge, in r²SCAN at the searches' cutoff, in our DFT code, 2 runs (106 atoms): 62 to 78 s each on one H100.", "a stretch of the search for hops, in r²SCAN at the searches' cutoff, in our DFT code, 5 runs (106 atoms): 341 to 1,313 s each on one H100.", "searches for saddles and their ends with a learned potential, and not DFT, 4 runs (106 atoms): 729 to 932 s each on one shared H100.", "saddles from proposed paths, in r²SCAN at the searches' cutoff, in our DFT code, 2 runs (106 atoms): 131 to 147 s each on one H100.", "single points in r²SCAN, with the search for lower states, in our DFT code, 8 runs (105 to 106 atoms): 144 to 732 s each on 8 vCPUs (AMD EPYC 9755).", "single points in r²SCAN, then r²SCAN+rVV10, then PBEsol, with the search for lower states, in our DFT code, 4 runs (106 atoms): 132 to 190 s each on 8 vCPUs (AMD EPYC 9755).", "single points in HSE06, then DD-PBE0, with the search for lower states, in our DFT code, 4 runs (106 atoms): 15 to 32 s each on one H100.", "relaxations of the film with the guest taken out, in r²SCAN at the searches' cutoff, in our DFT code, 2 runs (105 atoms): 323 to 442 s each on 4 vCPUs (AMD EPYC 9755).", "bands that could complete a lower chain, in r²SCAN at the searches' cutoff, in our DFT code, 2 runs (106 atoms): 33 to 45 s each on one H100."]}